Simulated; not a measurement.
{"series": "Guests making the same hops into vacancies of amorphous TaC, in which only the guest changes", "guest": "Ge", "host": "amorphous TaC", "what": "One Ge atom on a site of Ta, hopping into a vacancy of that site's element beside it. A real glass needn't diffuse by vacancies, which can close up, above all when it's warm.", "method": "Plane-wave PAW DFT in our DFT code, in neutral cells at the host's own lattice, with a Gaussian smearing of 0.1 eV and no vibrational terms. r²SCAN relaxed the atoms to about 0.025 eV/Å, and ran climbing-image elastic bands to 0.06, at the one k-point (¼, ¼, ¼) and without the program's default test that a top has only one unstable direction. Its energies are single points with a search for lower electronic states, on a shifted 2×2×2 mesh, with a smooth cutoff centred on 510 eV, and are extrapolated to no smearing. PBEsol and RPBE have the same structures, scaled to the host's volume in that functional, with no relaxation or search of their own, so a very low barrier can come out negative. They start from r²SCAN's state, or for a foreign guest from V to Ni afresh, with a moment on it.", "search": "The learned potential PET-MAD-S 1.6 tried 24 random vacancies, each with up to three of its nearest like atoms. 20 stayed open at both ends of a hop with a barrier, and each took its easiest such hop. r²SCAN ran 12 of them for the host's own atom, and these are among those that it confirmed. So they aren't a fair sample of all its sites, and probably favour that atom over a guest. A guest starts from that atom's band. The potential also relaxed three bowed paths for it, and r²SCAN ran the lowest that went another way, if that was about as low. Other neighbours' hops, and the vacancy's way back round the guest, weren't tried.", "definitions": "The substitution energy is that of exchanging a host atom for the guest, with both elements as reservoirs. It and the binding count from any lower state to which the host relaxed once its atom was put back (host_settled_by_eV). A vacancy's formation energy is against its own element too. The binding is positive where the guest makes the vacancy cheaper to form. The barrier is the path's top over its start. The activation over the host's own atom is the guest's barrier, less that atom's on the same hop and less the binding. An element's reference is its crystal, relaxed in each functional: diamond-type Ge; body-centred cubic Ta. A rate is (kT/h) exp(−barrier/kT), with that prefactor assumed, for a guest that is already at the start. It ignores the hop back, and so is no rate of diffusion. Neighbours lie within 0.45 Å of the sum of the two covalent radii. Charges and volumes are Bader's, and are null where the program warned of unstable basins at or beside the guest, and for Be, whose charges proved erratic. Moments are Hirshfeld's, and in a host that is otherwise no magnet a small one on the cell alone may be an artefact. atoms_near lists those within 3.6 Å of the guest, by their x, y and z from it in Å. band is at the one k-point, and gives each image's distance of the guest from its start in Å, and its energy in eV. Of the other bands, an unfinished one was usually stopped as too high, so its top is no saddle, and one to no well ends under 0.05 eV below its top. band's_warnings are the program's own codes. estimated_change_at_a_relaxed_volume_eV comes from the pressures and the bulk modulus, and isn't included in any value.", "lab_check": "This sort of host hasn't been checked. In metallic glasses, changes between guests in the main method's mean activation over the host's own atom missed those in measured activation energies of diffusion by 105% of their size.", "known_errors": "Sites differ, and one guest's barriers in one host scatter by a median 60% of their mean. A missed path leaves a barrier too high. Twice as many bowed paths from another seed moved 48 barriers by a mean of 0.000 eV (0.0% of their mean size). Going from the one k-point to the mesh moved 1309 barriers of voids and vacancies by a mean of 0.05 eV (5% of their mean size), and a 3×3×3 mesh then moved 16 voids' barriers by a mean of 0.02 eV (1% of their mean size). VASP's r²SCAN, on the same structures, differed from 23 barriers by a mean of 0.005 eV (0.5% of their mean size). The test of a top's order left 13 voids' barriers unchanged, 12 of them in metallic glasses. Three more, in trial cells of nitrides, gave no comparison, as the repeat found a lower start. No larger cell was tried.", "the_host": {"cells": "3 periodic cells with no surface, chosen from four or five for a low energy and no strong Bragg peak, though so small a cell can be partly ordered or demixed. Learned potentials quenched them from the melt (NEP89, under 1 GPa, at about 800 K/ps; PET-MAD-S 1.6 at about 400 K/ps). The learned PET-MAD-S 1.6 annealed each briefly and kept whichever of 440 or more local disturbances, swaps of unlike atoms among them, lowered it, and r²SCAN relaxed it to about zero stress. Such a glass can still settle further, and a deposited film can be more porous, less pure or crystalline.", "atoms_in_a_cell": {"C": 56, "Ta": 56}, "in_r²SCAN_without_spin": {"density_g_cm3": 13.17, "one_cell's_rough_bulk_modulus_GPa": 240, "states_at_the_Fermi_level_per_eV_and_atom": 0.29, "mean_Bader_charges_e": {"C": -1.66, "Ta": 1.66}}}, "over_the_hops": {"on_Ta_sites": {"substitution_energy_eV": {"count": 4, "mean": {"r²SCAN": 3.64, "PBEsol": 3.45, "RPBE": 3.35}, "r²SCAN's_range": [3.4, 3.96], "r²SCAN's_standard_error": 0.13, "methods'_agreement_beyond_0.05_eV": {"on_each_member's_sign": {"agree": 4, "disagree": 0}, "on_each_pair's_order": {"agree": 3, "disagree": 1, "too_close_to_tell": 2}}}, "binding_to_the_vacancy_eV": {"count": 2, "mean": {"r²SCAN": 0.28, "PBEsol": 0.2, "RPBE": 0.25}, "r²SCAN's_range": [-0.25, 0.81], "r²SCAN's_standard_error": 0.53, "methods'_agreement_beyond_0.05_eV": {"on_each_member's_sign": {"agree": 2, "disagree": 0}, "on_each_pair's_order": {"agree": 1, "disagree": 0}}}, "barrier_eV": {"count": 3, "mean": {"r²SCAN": 0.38, "PBEsol": 0.26, "RPBE": 0.34}, "r²SCAN's_range": [0.08, 0.63], "r²SCAN's_standard_error": 0.16, "methods'_agreement_beyond_0.05_eV": {"on_each_member's_sign": {"agree": 3, "disagree": 0}, "on_each_pair's_order": {"agree": 3, "disagree": 0}}}, "activation_over_the_host's_own_atom_eV": {"count": 2, "mean": {"r²SCAN": -1.55, "PBEsol": -1.64, "RPBE": -1.47}, "r²SCAN's_range": [-1.95, -1.14], "r²SCAN's_standard_error": 0.4, "methods'_agreement_beyond_0.05_eV": {"on_each_member's_sign": {"agree": 2, "disagree": 0}, "on_each_pair's_order": {"agree": 1, "disagree": 0}}}}}, "hops": [{"hop": 1, "cell": 1, "between_sites_of": "Ta", "no_binding": "The guest's places with and without the vacancy are 1.0 Å apart, so the difference between two sites might count as binding.", "doubts": ["At the start, the guest lies over 1 Å from its place in the hop of the host's own atom."], "barrier_eV": {"r²SCAN": 0.43, "RPBE": 0.34}, "end_over_start_eV": {"r²SCAN": 0.38, "PBEsol": 0.37, "RPBE": 0.38}, "substitution_energy_eV": {"r²SCAN": 3.46, "PBEsol": 3.36, "RPBE": 3.19}, "barrier_of_the_host's_own_atom_eV": {"r²SCAN": 0.95, "PBEsol": 1.05, "RPBE": 0.99}, "log10_of_the_hop's_rate_per_s": {"100 °C": {"r²SCAN": 7.0, "PBEsol": 9.5, "RPBE": 8.3, "spread": 2.5}, "400 °C": {"r²SCAN": 9.9, "PBEsol": 11.2, "RPBE": 10.6, "spread": 1.3}}, "in_r²SCAN": {"with_no_vacancy": {"distance_from_the_site_Å": 0.4, "neighbours": {"C": {"count": 2, "shortest_Å": 2.02, "mean_Å": 2.14}, "Ta": {"count": 7, "shortest_Å": 2.76, "mean_Å": 2.98}}, "charge_e": 0.37, "volume_Å³": 15.6, "moment_μB": 0.0}, "at_the_start": {"neighbours": {"C": {"count": 2, "shortest_Å": 1.87, "mean_Å": 1.96}, "Ta": {"count": 4, "shortest_Å": 2.68, "mean_Å": 2.83}}, "charge_e": 0.5, "volume_Å³": 16.9, "moment_μB": 0.0}, "at_the_top": {"neighbours": {"C": {"count": 2, "shortest_Å": 1.94, "mean_Å": 1.99}, "Ta": {"count": 4, "shortest_Å": 3.01, "mean_Å": 3.15}}, "charge_e": 0.87, "volume_Å³": 15.9, "moment_μB": 0.0, "atoms_near": "C -0.45 0.04 1.89; C -0.95 -1.39 -1.15; C 1.59 1.85 -0.55; C -1.78 1.42 -1.36; Ta 0.67 -2.29 -1.83; Ta -0.99 0.05 -2.96; Ta -0.20 2.79 -1.49; C -2.76 0.52 -1.68; Ta 2.12 0.82 -2.38; Ta 0.99 3.01 1.14; C 2.32 -1.12 2.18; Ta -1.65 -3.07 0.01; C 1.00 -0.87 -3.34; Ta 0.54 -1.20 3.34; C -1.17 2.96 1.68"}, "moving_most_across_the_top": "the guest", "at_the_end": {"neighbours": {"C": {"count": 3, "shortest_Å": 1.87, "mean_Å": 1.93}, "Ta": {"count": 3, "shortest_Å": 3.08, "mean_Å": 3.18}}, "charge_e": 1.29, "volume_Å³": 13.5, "moment_μB": 0.0}, "jump_Å": 1.41, "neighbours_left_behind": 4, "other_atoms_that_moved_over_1_Å": [], "band": [[0.0, 0.0], [0.3, 0.09], [0.8, 0.32], [1.1, 0.45], [1.2, 0.43], [1.3, 0.34], [1.4, 0.31]], "moved_with_spin": false, "rise_in_the_cell's_pressure_from_start_to_top_GPa": -0.45, "estimated_change_at_a_relaxed_volume_eV": {"barrier": 0.0}}}, {"hop": 2, "cell": 2, "between_sites_of": "Ta", "barrier_eV": {"r²SCAN": 0.08, "PBEsol": 0.15, "RPBE": 0.16}, "end_over_start_eV": {"r²SCAN": -0.99, "PBEsol": -0.54, "RPBE": -0.81}, "substitution_energy_eV": {"r²SCAN": 3.96, "PBEsol": 3.71, "RPBE": 3.68}, "binding_to_the_vacancy_eV": {"r²SCAN": -0.25, "PBEsol": -0.3, "RPBE": -0.25}, "activation_over_the_host's_own_atom_eV": {"r²SCAN": -1.14, "PBEsol": -1.03, "RPBE": -1.0}, "barrier_of_the_host's_own_atom_eV": {"r²SCAN": 1.48, "PBEsol": 1.48, "RPBE": 1.42}, "vacancy's_formation_energy_with_no_guest_eV": {"r²SCAN": 2.58, "PBEsol": 2.63, "RPBE": 2.32}, "log10_of_the_hop's_rate_per_s": {"100 °C": {"r²SCAN": 11.7, "PBEsol": 10.9, "RPBE": 10.7, "spread": 1.0}, "400 °C": {"r²SCAN": 12.5, "PBEsol": 12.0, "RPBE": 11.9, "spread": 0.6}}, "in_r²SCAN": {"with_no_vacancy": {"distance_from_the_site_Å": 0.2, "neighbours": {"C": {"count": 4, "shortest_Å": 2.09, "mean_Å": 2.19}, "Ta": {"count": 7, "shortest_Å": 2.75, "mean_Å": 2.99}}, "charge_e": 0.77, "volume_Å³": 12.8, "moment_μB": 0.0}, "at_the_start": {"neighbours": {"C": {"count": 3, "shortest_Å": 2.01, "mean_Å": 2.05}, "Ta": {"count": 4, "shortest_Å": 2.75, "mean_Å": 2.91}}, "charge_e": 0.92, "volume_Å³": 13.6, "moment_μB": 0.0, "atoms_near": "C 0.17 -0.93 1.77; C -1.10 1.69 -0.31; C 1.78 0.98 0.50; Ta 0.39 2.45 1.19; C -1.01 -2.41 -0.90; Ta 2.39 -1.02 0.97; C 0.98 0.47 -2.65; Ta -1.22 -2.35 1.17; Ta 2.15 1.92 -1.46; C -2.90 -1.17 1.01; Ta 1.10 -3.12 -0.65; C 0.44 1.73 -2.94; Ta -2.74 1.25 -1.70; Ta -0.47 -1.90 -2.88; C -1.24 1.78 2.75; Ta -3.03 -1.53 -1.12"}, "at_the_top": {"neighbours": {"C": {"count": 3, "shortest_Å": 1.87, "mean_Å": 1.96}, "Ta": {"count": 3, "shortest_Å": 2.52, "mean_Å": 2.8}}, "charge_e": 1.14, "volume_Å³": 12.8, "moment_μB": 0.0, "atoms_near": "C 0.46 -1.35 1.21; C -0.94 1.45 -0.88; C 1.95 0.70 0.00; Ta 0.63 2.33 0.74; C -0.94 1.45 2.22; Ta -1.00 -2.69 0.58; Ta 2.62 -1.29 0.45; C -2.64 -1.43 0.46; C -0.75 -2.66 -1.47; C 1.16 0.16 -3.17; C -1.08 0.46 3.18; Ta 2.33 1.61 -1.96; Ta -2.32 2.56 0.42; Ta -2.55 0.99 -2.25"}, "moving_most_across_the_top": "the guest", "at_the_end": {"neighbours": {"C": {"count": 3, "shortest_Å": 1.93, "mean_Å": 1.99}, "Ta": {"count": 5, "shortest_Å": 2.74, "mean_Å": 2.85}}, "charge_e": 0.86, "volume_Å³": 12.8, "moment_μB": 0.0}, "jump_Å": 2.56, "neighbours_left_behind": 4, "other_atoms_that_moved_over_1_Å": ["C 1.7"], "band": [[0.0, 0.0], [0.6, 0.13], [1.3, -0.26], [1.8, -0.87], [2.1, -0.67], [2.3, -0.58], [2.4, -0.48], [2.5, -0.8], [2.6, -1.02]], "moved_with_spin": false, "rise_in_the_cell's_pressure_from_start_to_top_GPa": 0.14, "estimated_change_at_a_relaxed_volume_eV": {"barrier": 0.01}}, "notes_on_the_results": {"doubts": ["At the end, a host atom lies over 1 Å from its place in the hop of the host's own atom."]}}, {"hop": 3, "cell": 2, "between_sites_of": "Ta", "no_barrier": "The guest hardly rests at its start, as its path rises by under 0.05 eV, on the band or in the single points.", "no_binding": "The pair falls from its start with hardly any barrier, so that is no resting place.", "substitution_energy_eV": {"r²SCAN": 3.75, "PBEsol": 3.33, "RPBE": 3.38}, "barrier_of_the_host's_own_atom_eV": {"r²SCAN": 1.49, "PBEsol": 1.47, "RPBE": 1.4}, "vacancy's_formation_energy_with_no_guest_eV": {"PBEsol": 3.8, "RPBE": 3.34}, "in_r²SCAN": {"with_no_vacancy": {"distance_from_the_site_Å": 0.6, "neighbours": {"C": {"count": 2, "shortest_Å": 2.04, "mean_Å": 2.06}, "Ta": {"count": 6, "shortest_Å": 2.67, "mean_Å": 2.86}}, "charge_e": 0.42, "volume_Å³": 14.7, "moment_μB": 0.0}, "at_the_start": {"neighbours": {"C": {"count": 3, "shortest_Å": 1.99, "mean_Å": 2.16}, "Ta": {"count": 7, "shortest_Å": 2.74, "mean_Å": 3.18}}, "charge_e": 0.98, "volume_Å³": 14.3, "moment_μB": 0.0, "atoms_near": "C 1.39 -1.32 0.52; C -0.56 1.55 -1.49; C -0.76 -1.68 -1.31; C -1.39 -1.14 1.69; C -1.42 1.83 1.43; Ta -2.05 -0.07 -1.82; Ta 0.88 -2.93 -0.60; Ta -2.98 0.48 0.81; C 1.39 1.53 2.48; Ta 1.01 2.88 -1.20; Ta -0.79 0.63 3.15; Ta 0.55 -2.29 2.38; Ta -1.96 -2.71 0.26; C 2.81 1.78 -1.12; Ta -1.99 2.94 -0.37"}}}, {"hop": 4, "cell": 3, "between_sites_of": "Ta", "barrier_eV": {"r²SCAN": 0.63, "PBEsol": 0.39, "RPBE": 0.53}, "end_over_start_eV": {"r²SCAN": 0.5, "PBEsol": 0.23, "RPBE": 0.38}, "substitution_energy_eV": {"r²SCAN": 3.4, "PBEsol": 3.39, "RPBE": 3.15}, "binding_to_the_vacancy_eV": {"r²SCAN": 0.81, "PBEsol": 0.69, "RPBE": 0.75}, "activation_over_the_host's_own_atom_eV": {"r²SCAN": -1.95, "PBEsol": -2.26, "RPBE": -1.93}, "barrier_of_the_host's_own_atom_eV": {"r²SCAN": 1.77, "PBEsol": 1.96, "RPBE": 1.72}, "vacancy's_formation_energy_with_no_guest_eV": {"r²SCAN": 3.44, "PBEsol": 4.07, "RPBE": 3.24}, "log10_of_the_hop's_rate_per_s": {"100 °C": {"r²SCAN": 4.4, "PBEsol": 7.6, "RPBE": 5.7, "spread": 3.2}, "400 °C": {"r²SCAN": 8.4, "PBEsol": 10.2, "RPBE": 9.1, "spread": 1.8}}, "in_r²SCAN": {"with_no_vacancy": {"distance_from_the_site_Å": 0.6, "neighbours": {"C": {"count": 1, "shortest_Å": 1.98, "mean_Å": 1.98}, "Ta": {"count": 6, "shortest_Å": 2.66, "mean_Å": 3.01}}, "charge_e": 0.13, "volume_Å³": 17.1, "moment_μB": 0.0}, "at_the_start": {"neighbours": {"C": {"count": 1, "shortest_Å": 2.0, "mean_Å": 2.0}, "Ta": {"count": 5, "shortest_Å": 2.69, "mean_Å": 3.0}}, "charge_e": 0.1, "volume_Å³": 20.1, "moment_μB": 0.0, "atoms_near": "C -1.89 0.30 0.56; Ta 1.31 -1.75 1.56; C 0.72 -1.00 -2.53; Ta -1.46 -0.63 2.35; Ta -2.37 1.46 -1.09; C 2.22 1.93 0.85; Ta 1.44 1.11 2.60; C 0.35 -3.16 0.05; Ta 1.71 -2.48 -1.41; C 1.38 2.06 -2.20; Ta -0.68 0.28 -3.33; Ta -2.13 2.08 1.76; C -1.13 3.31 0.10"}, "at_the_top": {"neighbours": {"C": {"count": 1, "shortest_Å": 1.9, "mean_Å": 1.9}, "Ta": {"count": 3, "shortest_Å": 2.84, "mean_Å": 2.9}}, "charge_e": 0.5, "volume_Å³": 18.6, "moment_μB": 0.0, "atoms_near": "C -0.75 1.26 1.21; C -1.53 0.85 -1.85; C 1.97 -0.25 -1.87; Ta 0.50 1.05 -2.59; Ta -0.13 0.19 2.88; C 1.72 -2.33 0.61; Ta -1.38 2.61 -0.31; C -1.17 -2.93 0.43; C -0.55 -2.27 -2.35; Ta 0.18 -2.72 2.01; Ta -2.73 -1.56 1.40"}, "moving_most_across_the_top": "the guest", "at_the_end": {"neighbours": {"C": {"count": 2, "shortest_Å": 1.96, "mean_Å": 2.03}, "Ta": {"count": 5, "shortest_Å": 2.92, "mean_Å": 3.02}}, "charge_e": 0.57, "volume_Å³": 17.0, "moment_μB": 0.0}, "jump_Å": 2.19, "neighbours_left_behind": 3, "other_atoms_that_moved_over_1_Å": [], "band": [[0.0, 0.0], [0.0, -0.04], [0.1, 0.03], [0.3, 0.05], [0.8, 0.39], [1.6, 0.72], [2.1, 0.53], [2.2, 0.53]], "band's_warnings": ["neb_end_point"], "moved_with_spin": false, "rise_in_the_cell's_pressure_from_start_to_top_GPa": 0.02, "estimated_change_at_a_relaxed_volume_eV": {"barrier": 0.0}}}], "run_times": ["r²SCAN relaxations and elastic bands in our DFT code, for a hop into a vacancy, 4 runs (111 atoms): 25 to 54 s each on one H200.", "searches for lower electronic states, and single points in r²SCAN, PBEsol and RPBE, in our DFT code, 6 runs (111 to 112 atoms): 33 to 118 s each on one H200.", "a search for paths on the learned potential PET-MAD-S 1.6, 4 runs (111 atoms): 598 to 846 s each on 4 vCPUs (AMD EPYC).", "r²SCAN relaxations and elastic bands in our DFT code, for a hop into a vacancy, 4 runs (111 atoms): 29 to 41 s each on one H100.", "searches for lower electronic states, and single points in r²SCAN, PBEsol and RPBE, in our DFT code, 9 runs (111 to 112 atoms): 33 to 101 s each on one H100.", "r²SCAN relaxations in our DFT code, of a guest on the host's site, 4 runs (112 atoms): 162 to 378 s each on 8 vCPUs (AMD EPYC, Intel Xeon).", "r²SCAN relaxation of an element's crystal in our DFT code, 2 runs (1 to 2 atoms): 7 to 11 s each on 8 vCPUs (AMD EPYC).", "PBEsol relaxation of an element's crystal in our DFT code, 2 runs (1 to 2 atoms): 6 to 8 s each on 8 vCPUs (AMD EPYC).", "RPBE relaxation of an element's crystal in our DFT code, 2 runs (1 to 2 atoms): 7 to 9 s each on 8 vCPUs (AMD EPYC)."]}